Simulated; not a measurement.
{"formula": "NbS4", "space_group": "C2/c", "property": "doping limits", "method": {"name": "r²SCAN+rVV10 supercells of the charged native defects, at one k-point, corrected for their size, and set against HSE06's band edges", "program": "VASP 6.6.1, with our DFT code for the band edges and the permittivity, and pydefect 0.10.1 for the correction", "known_error": "Where two crystals' limits differed by 0.75 eV or more, the one with the lower value had reached the higher measured carrier density in 26 of 26 p-type pairs, mostly against three oxides, and 36 of 47 n-type ones, and in wide gaps the limits can be too hopeful by 0.7 eV or more."}, "notes": ["A limit is the Fermi level at which the first of these native defects costs nothing, and says nothing of whether a dopant dissolves or is shallow."], "caution": "The crystal's structure or ground state is in some doubt; see the notes after the results.", "values": {"host_band_gap_eV": 1.61, "p_type_limit_above_valence_band_eV": -1.29, "n_type_limit_below_conduction_band_eV": null, "growth_for_these_limits": "the only one that competing phases leave"}, "structure": {"cell": {"a": 13.261, "b": 10.491, "c": 7.012, "beta": 112.78}, "sites": [["Nb", "8f", 0.133, 0.2516, 0.3828], ["S", "8f", 0.0114, 0.1539, 0.019], ["S", "8f", 0.03, 0.3488, 0.0361], ["S", "8f", 0.2265, 0.3099, 0.7564], ["S", "8f", 0.2474, 0.4407, 0.5558]], "relaxed_in": "r²SCAN+rVV10", "starting_structure": "a guess, made by putting other elements into another crystal's structure, and relaxing or resizing it with learned potentials"}, "ground_state": {"method": "r²SCAN+rVV10", "program": "our DFT code", "energy_above_hull_meV_per_atom": 16, "magnetic_order": "none"}, "notes_on_the_results": {"notes": ["The limits are from vacancies of Nb and S; the vacancy of a whole S₂ group; interstitial Nb and S; the antisites Nb on S and S on Nb. Of the sites of S, only three were calculated. Net charges are in brackets, with any spin. The elements' usual charges are no guide here, so each is taken with its electrons paired at growing charges of both signs, up to one that is too great for it, and beyond 4 only as far as its ions' full charges lead. Unpaired electrons are tried where one of those states has a level for them. A listed state needn't be the defect's stable one anywhere in the gap, and at a high charge may include carriers that the host traps beside it. A defect that rebuilds its bonds in a way that wasn't calculated may cost less, which would make a limit too hopeful. No group was calculated as an interstitial. The supercell has 60 atoms, and its images lie 10.5 Å apart. There, at one mean-value k-point, away from Γ, VASP relaxed 116 defect structures with PBEsol, and then, with r²SCAN+rVV10, each defect's best at each charge that it held. A relaxation stops, often at its first step in the second functional, once it is predicted to gain under 4 meV more in the first or 8 meV in the second, and that gain is counted. One that runs out of steps may have up to 50 meV left. The size correction (after Kumagai and Oba) uses a static permittivity of 5.1 to 11.8 by axis.", "Aligned by the mean electrostatic potential, HSE06's valence-band top lies 0.29 eV below r²SCAN+rVV10's, and its conduction-band bottom 0.22 eV above r²SCAN+rVV10's, whose gap is 1.10 eV with the supercell's settings. The chemical potentials are bounded by the crystal's competing phases, calculated in our DFT code with r²SCAN+rVV10 at 0 K. Any lower form of its own formula is ignored. These energies put the crystal 16 meV per atom above its competing phases of other formulas, which is within the functional's error, so it is taken as level with them, which narrows the chemical potentials' range or fixes them.", "p-type limit: −1.29 eV, counted from the valence-band top into the gap, and so inside the band. Only with the Fermi level there would the Nb vacancy (+) cost nothing. This is with chemical potentials, counted from the elements at 0 K, of −3.89 eV for Nb and 0.00 eV for S, in equilibrium with elemental S and solid NbS₃ from the Materials Project.", "In that growth, with the Fermi level at the valence-band top, the formation energies, in the order in which the donors would pin it, are 1.29 eV for the Nb vacancy (+), 4.60 eV for the S₂ vacancy (2+), 7.10 eV for Nb on S (3+), 4.14 eV for the S₂ vacancy (+, spin 1/2) and 4.76 eV for Nb on S (+). Where a defect costs more at a greater charge, by these energies it never takes that charge with the Fermi level in the gap. For interstitial Nb (+) and a lower form of Nb on S (+) there is only a rough estimate from PBEsol, by which each would pin the Fermi level later. Around the Nb vacancy (+), its 8 nearest S (at first 2.49 to 2.64 Å away) move by up to 0.3 Å outwards and 0.6 Å inwards, and its nearest Nb (at first 2.89 Å away) moves about 0.2 Å outwards.", "n-type limit: not settled, since the whole cell rearranged around the Nb vacancy (5−), the S vacancy (4−), one form of the S₂ vacancy (2−), interstitial S (4−), one form of S on Nb (3−), S on Nb (5−) and S on Nb (7−), which might pin first. The structures that did settle put it at −0.08 eV or more, counted from the conduction-band bottom into the gap. Only with the Fermi level at that value would the Nb vacancy (2−, spin 1/2) cost nothing. This is in the same growth.", "In that growth, with the Fermi level at the conduction-band bottom, the formation energies, in the order in which the acceptors would pin it, are 0.15 eV for the Nb vacancy (2−, spin 1/2), 0.18 eV for the S vacancy (2−), 0.41 eV for the Nb vacancy (3−), 0.42 eV for S on Nb (2−, spin 1/2), 0.71 eV for S on Nb (3−), 0.25 eV for S on Nb (−), 0.68 eV for interstitial S (2−), 1.36 eV for S on Nb (4−, spin 1/2), 1.36 eV for the S₂ vacancy (4−), 0.39 eV for the Nb vacancy (−, spin 1), 1.17 eV for the S₂ vacancy (2−), 4.45 eV for Nb on S (4−, spin 1/2), 3.91 eV for Nb on S (3−), 1.48 eV for the S₂ vacancy (−, spin 1/2) and 2.82 eV for interstitial Nb (−). Where a defect costs more at a greater charge, by these energies it never takes that charge with the Fermi level in the gap. For interstitial Nb (3−), interstitial Nb (2−), Nb on S (−) and a lower form of Nb on S (3−) there is only a rough estimate from PBEsol, by which each would pin the Fermi level later. Around the Nb vacancy (2−, spin 1/2), its 8 nearest S (at first 2.49 to 2.64 Å away) move by up to 0.5 Å outwards and 0.7 Å inwards, and its nearest Nb (at first 2.89 Å away) moves about 0.05 Å outwards.", "The Nb vacancy (3+), the Nb vacancy (2+), the S vacancy (2+), the S vacancy (+), the S₂ vacancy (4+), the S₂ vacancy (3+), interstitial Nb (3+), interstitial Nb (2+), interstitial S (2+), interstitial S (+), Nb on S (5+), Nb on S (2+), Nb on S (4+), S on Nb (+) and the S vacancy (3−) are left out, since each doesn't hold that charge here, and takes electrons from the valence band or from distant atoms. Whether a defect holds a charge was tested only in PBEsol or r²SCAN, so a state that is left out might be held with the Fermi level between r²SCAN's band edge and HSE06's. The p-type limit lies beyond r²SCAN's own band edge, so such a state could pin the Fermi level sooner. A hole or an electron in a wide orbital that is made of a band's own states is taken to move with that band's edge from r²SCAN to HSE06. The formation energies above include that change, which is 0.58 eV for Nb on S (3+). Far inside a band, a charge state that wasn't calculated can form first. So may one that the defect doesn't hold at the band's edge. Such a limit can therefore be too hopeful, by up to about 1 eV.", "The remaining notes are on the crystal's structure and ground state.", "Learned potentials relaxed some other structures of this formula and put them higher, and DFT didn't calculate them, so one may still be lower.", "At its size, the gap in r²SCAN+rVV10 is typically 20 to 40% too narrow, by our tests, and can be under half the real one."]}, "run_times": {"this_property": ["Our DFT code, r²SCAN single point (20 atoms, 24 k-points): 9 s on 4 vCPUs (AMD EPYC).", "Our DFT code, r²SCAN single point (20 atoms, 96 k-points): 10 s on 16 vCPUs (AMD EPYC).", "Our DFT code, r²SCAN single point with band energies, 2 runs (20 atoms, 24 k-points): 12 s (bands at 68 k-points) and 13 s (bands at 54 k-points) on 16 vCPUs (AMD EPYC).", "Our DFT code, r²SCAN single point with band energies, 2 runs (20 atoms): 16 s (24 k-points, bands at 15 k-points) and 16 s (45 k-points, bands at 4 k-points) on 4 vCPUs (AMD EPYC).", "Our DFT code, HSE06 single point with band energies (20 atoms, 36 k-points, bands at 5 k-points): 2.7 min on 32 vCPUs (AMD EPYC).", "Our DFT code, r²SCAN DFPT Γ-point phonons, permittivity and Born charges with their ground state (20 atoms, 60 k-points, further k-points of its own for the field's response): 2.2 min on 16 vCPUs (AMD EPYC).", "pydefect, finite-size charge corrections, 137 runs: 2 to 4 s each on 4 vCPUs, summing to 6.5 min.", "Its runs, timed or not, include those on the perfect crystal, and any on an element, but not those behind its hull of competing phases."]}}